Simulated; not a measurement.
{"formula": "CsCd3Br7", "space_group": "C2/m", "property": "refractive index and optical absorption", "method": {"name": "r²SCAN+rVV10 by independent particles, moved to HSE06's gap, without excitons, local fields, phonons or spin–orbit coupling", "program": "dft", "known_error": "In our tests on 54 crystals with direct gaps over 1.2 eV, it missed the refractive index measured below the gap by 3% on average, while Abbe numbers were about a quarter too high, and absorption near the edge was often only half the measured."}, "notes": ["The onsets share the error of HSE06's gap. In our tests on 31 oxides and halides of Zn, Cd, Ga, In, Ge, Sn or Sb, HSE06's gap was nearly always narrower than the measured one, by 0.55 eV on average.", "The remaining notes are on the crystal's structure and ground state.", "The gap of a halide in r²SCAN+rVV10 is typically 25 to 35% too narrow, by our tests."], "caution": "The crystal's structure or ground state is in some doubt; see the notes after the results.", "values": {"refractive_index_at_long_wavelengths": 1.98, "electronic_permittivity": 3.94, "refractive_index_at_589_nm": 2.05, "refractive_index_at_589_nm_by_polarisation": {"at 38° from a": 1.97, "at 30° from c": 2.08, "along b": 2.1}, "birefringence_at_long_wavelengths": 0.102, "birefringence_at_589_nm": 0.124, "abbe_number": 19, "onset_of_direct_absorption_at_1_per_μm_eV": 3.26, "onset_above_band_gap_eV": 0.24, "onset_of_direct_absorption_at_10_per_μm_eV": 4.13, "direct_absorption_at_589_nm_per_μm": 0, "efficiency_of_an_ideal_solar_cell_0.5_μm_thick_by_direct_absorption_percent": 2.5}, "structure": {"cell": {"a": 9.84, "b": 9.865, "c": 6.961, "beta": 82.59}, "sites": [["Cs", "2a", 0, 0, 0], ["Cd", "2b", 0, 0.5, 0], ["Cd", "4h", 0, 0.2898, 0.5], ["Br", "2c", 0, 0, 0.5], ["Br", "4i", 0.3454, 0, 0.6992], ["Br", "8j", 0.157, 0.3035, 0.784]], "relaxed_in": "r²SCAN+rVV10", "starting_structure": "a calculated one from the Alexandria database"}, "ground_state": {"method": "r²SCAN+rVV10", "program": "dft", "energy_above_hull_meV_per_atom": 72, "magnetic_order": "none"}, "notes_on_the_results": {"notes": ["Every transition is moved up by 0.61 eV, which makes the least direct gap 3.03 eV, as in HSE06. That is also its band gap.", "The transition across r²SCAN+rVV10's least direct gap, at Γ, is weak: its Kane energy 2|p|²/m is 0.49 eV, as a mean over polarisations. The first transition at that point whose mean Kane energy is 1 eV or more lies 0.19 eV higher.", "Some polarisation reaches 1 per μm at 3.16 eV, and at 3.56 eV all of them do, a spread of 0.40 eV. The first polarisation lies along b and the last nearly perpendicular to the ab plane, 90° apart.", "Up to 10 eV, the mean ε₂, smoothed by 0.1 eV, has peaks of 3.7 at 5.9 eV, 4.5 at 7.4 eV and 4.4 at 8.3 eV.", "Sunlight (AM1.5G) offers 1.7 mA/cm² above the band gap of 3.03 eV, of which a film 500 nm thick on a mirror, with no reflection at its front, absorbs 1.0. With only the radiative loss of a perfect absorber with that gap, a film's efficiency would be 2.5%.", "The remaining notes are on the crystal's structure and ground state.", "The crystal's strongest bonds, judged by their lengths, formed layers before its relaxation, and now form a three-dimensional network."]}, "run_times": {"this_property": ["HSE06 single point with band energies (11 atoms, 32 k-points, bands at 1 k-point): 11 s on 16 vCPUs (AMD EPYC).", "r²SCAN+rVV10 single point with independent-particle optics (11 atoms, 54 k-points, 118 bands, k·p interpolation between the k-points): 53 s on 4 vCPUs (AMD EPYC).", "r²SCAN+rVV10 single point with independent-particle optics (11 atoms, 54 k-points, 1 k-point for the optics, 22 empty bands): 22 s on 4 vCPUs (AMD EPYC).", "Together these used 7.9 vCPU-minutes."]}}